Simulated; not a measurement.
{"formula": "Pd7Ag4Au", "space_group": "P-1", "property": "orbital make-up of the electronic states", "method": {"name": "r²SCAN, with Löwdin's projections of the states", "program": "our DFT code", "known_error": "In our tests on 61 crystals, our DFT code and VASP agreed within 0.05 eV on a centre and 1 point on a share nine times in ten, but another choice of orbitals often changes a share by 10 to 60% of itself, and typically moves a centre by 0.1 eV, or by 0.3 for an early metal's d and 0.7 for a metal's p."}, "notes": ["Our DFT code projects the states on free atoms' orbitals, made orthogonal by Löwdin's method, and our own script averages over energy, so counts and shares are approximate.", "A shell's centre is the mean energy of the middle 80% of its filled states, over all its element's atoms, and its marks are the means around their 10% and 90% points. Its count includes its share of the bonds, so a formally empty shell has one too.", "Energies are from the Fermi level, and states are counted down to −12 eV. A shell may have gaps between its marks, so its centre is a mean and needn't be a level. Weight in a distant band can pull a mark far out, and the centre too.", "Densities of states are of both spins, and are converged to about 5%, except beside narrow peaks and in dips. Those at the Fermi level are averaged over about 0.1 eV, so beside a steep edge they take in its tail.", "The rest of the states lies in shells that aren't named, such as most elements' outer s, or in no orbital, as between the atoms. Most metals' empty p shells aren't projected on, so their neighbours' counts and shares take in part of that weight.", "These states are calculated without spin–orbit coupling, which would split Au 5d."], "values": {"filled_shells": {"Pd 4d": {"electrons_per_atom": 9.4, "centre_eV": -2.0, "lower_mark_eV": -4.4, "upper_mark_eV": -0.4}, "Ag 4d": {"electrons_per_atom": 9.8, "centre_eV": -4.16, "lower_mark_eV": -5.4, "upper_mark_eV": -2.0}, "Au 5d": {"electrons_per_atom": 9.7, "centre_eV": -3.93, "lower_mark_eV": -5.3, "upper_mark_eV": -1.3}}, "states_at_the_fermi_level_per_eV_per_atom": 0.65, "mean_states_per_eV_per_atom_in_ranges_from_the_fermi_level": {"−1.5 to 0 eV": 1.68, "−0.3 to 0 eV": 1.35, "0 to 0.3 eV": 0.39, "0 to 1.5 eV": 0.28}, "shares_at_the_fermi_level_percent": {"Pd 4d": 83, "Ag 4d": 3, "Au 5d": 3, "the rest": 12}, "states_at_the_fermi_level_per_eV_per_atom_of_its_element": {"Pd 4d": 0.92, "Ag 4d": 0.059, "Au 5d": 0.22}}, "structure": {"cell": {"a": 4.88, "b": 5.616, "c": 7.136, "alpha": 90.1, "beta": 103.1, "gamma": 90.06}, "sites": [["Pd", "1a", 0, 0, 0], ["Pd", "2i", 0.2177, 0.5001, 0.6666], ["Pd", "2i", 0.2785, 0.2545, 0.3324], ["Pd", "2i", 0.4982, 0.25, 0.0028], ["Ag", "2i", 0.2223, 0.9992, 0.6691], ["Ag", "2i", 0.2832, 0.7506, 0.3346], ["Au", "1c", 0, 0.5, 0]], "relaxed_in": "r²SCAN", "starting_structure": "a calculated one from the Alexandria database"}, "ground_state": {"method": "r²SCAN", "program": "our DFT code", "energy_above_hull_meV_per_atom": 16, "magnetic_order": "none"}, "notes_on_the_results": {"notes": ["Within 1.5 eV of the Fermi level the density of states, per eV and atom and averaged over about 0.1 eV, is highest (2.04) at −0.60 eV. Within 1.5 eV of the Fermi level it is lowest (0.24) at +1.15 eV."]}, "run_times": {"this_property": ["Our DFT code, r²SCAN single point with density of states (12 atoms, 280 k-points, 1,680-point k-mesh for the density of states): 3.0 min on 16 vCPUs (Intel Xeon)."]}}